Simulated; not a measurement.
{"formula": "CaInCr2O8", "space_group": "I-4m2", "property": "electric field gradients and quadrupole couplings", "method": {"name": "r²SCAN+U (U = 1 eV on Cr)", "program": "dft", "known_error": "In our tests on 74 crystals, none a known magnet or with a U, 83 quadrupole couplings lay typically 10% from the measured ones, but small ones can be far off, and in four salts with nearly degenerate d orbitals Fe's Mössbauer splittings were mostly 1.6 to 3 times too large."}, "notes": ["The gradients are for atoms at rest. Vzz is the tensor's principal value of largest size. A coupling is the size of eQVzz/h, for the isotope's tabulated quadrupole moment Q (Stone, IAEA, INDC(NDS)-0833, 2021). A site's number counts its element's sites in the structure's order.", "Spin–orbit coupling is left out, which can move the gradients at and beside In. In our tests it moved some heavy elements' by next to nothing, and Bi's in Bi₂Se₃ by over half.", "The gradients are those of the magnetic state, whose order, uneven filling of the orbitals or slight distortion can give a site a gradient or an asymmetry that the structure's symmetry forbids. Where it makes a site's atoms differ, the largest is given. An NQR line leaves out the hyperfine field of that order, which would split it.", "The remaining notes are on the crystal's structure and ground state.", "r²SCAN+U can choose the wrong magnetic order, or give one to a crystal that really has none."], "caution": "The crystal's structure or ground state is in some doubt; see the notes after the results.", "values": {"sites": {"Ca": {"Vzz_1e21_V_per_m2": 2.64, "asymmetry": 0.0, "isotope": "43Ca", "quadrupole_coupling_size_MHz": 2.61, "highest_NQR_line_MHz": 0.559}, "In": {"Vzz_1e21_V_per_m2": -4.46, "asymmetry": 0.0, "Vzz_axis": "along c", "isotope": "115In", "quadrupole_coupling_size_MHz": 83.2, "highest_NQR_line_MHz": 13.9}, "Cr1": {"Vzz_1e21_V_per_m2": -0.91, "asymmetry": 0.0, "isotope": "53Cr", "quadrupole_coupling_size_MHz": 3.29, "highest_NQR_line_MHz": 1.64}, "Cr2": {"Vzz_1e21_V_per_m2": -12.2, "asymmetry": 0.0, "isotope": "53Cr", "quadrupole_coupling_size_MHz": 44.3, "highest_NQR_line_MHz": 22.2}, "O1": {"Vzz_1e21_V_per_m2": 5.13, "asymmetry": 0.14, "isotope": "17O", "quadrupole_coupling_size_MHz": 3.18, "highest_NQR_line_MHz": 0.949}, "O2": {"Vzz_1e21_V_per_m2": 3.28, "asymmetry": 0.08, "isotope": "17O", "quadrupole_coupling_size_MHz": 2.03, "highest_NQR_line_MHz": 0.609}}}, "structure": {"cell": {"a": 7.122, "c": 6.114}, "sites": [["Ca", "2a", 0, 0, 0], ["In", "2c", 0, 0.5, 0.25], ["Cr", "2b", 0, 0, 0.5], ["Cr", "2d", 0, 0.5, 0.75], ["O", "8i", 0.1849, 0, 0.6613], ["O", "8i", 0.32, 0, 0.0715]], "relaxed_in": "r²SCAN+U (U = 1 eV on Cr)", "starting_structure": "a calculated one from the Alexandria database"}, "ground_state": {"method": "r²SCAN+U", "program": "dft", "energy_above_hull_meV_per_atom": 101, "magnetic_order": "antiferromagnetic"}, "notes_on_the_results": {"notes": ["By Löwdin's projections, In's p orbital along the axis of Vzz holds 0.40 electrons, and the two across it 0.37 each on average. These counts move charge from anions to cations, so they compare only between sites with like neighbours, and to about 0.03 electron. In our tests an imbalance of under 0.2 electron followed the gradient poorly.", "The remaining notes are on the crystal's structure and ground state.", "The electrons with a U may settle in several states, and this is the lowest that a search found in this cell.", "In our tests on oxides of tetravalent or pentavalent Cr, so narrow a gap in r²SCAN with a U was typically a quarter of HSE06's. So it may be several times too narrow, though the only one that we could set against measurement was too wide."]}, "run_times": {"this_property": ["r²SCAN+U single point with electric field gradients (24 atoms, 288 k-points, spin-polarised): 2.1 min on 16 vCPUs (AMD EPYC).", "r²SCAN+U single point (24 atoms, 288 k-points, spin-polarised): 96 s on 16 vCPUs (AMD EPYC).", "Together these used 59 vCPU-minutes."]}}